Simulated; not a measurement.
{"title": "The resistivity that dilute Ge adds to VSi2", "method": "Plane-wave PAW DFT in our DFT code, at 570 eV with a Fermi–Dirac smearing of 0.1 eV. In a small cell of 72 sites, r²SCAN relaxed each defect from one or more shaken starts with no symmetry, and the lowest end was searched for lower electronic and magnetic states in each functional but LAK, which is run without spin, and only where r²SCAN finds no moment. A moment that gains under 0.01 eV is dropped. That form, and up to two within 0.2 eV of it, were then relaxed with their symmetry held in a large cell of 243 sites at the crystal's own lattice, which chose between them. The resistivity is that of a lone defect in the infinite metal, to all orders in the large cell's self-consistent potential (on 4×4×4 k-points), and is averaged over its equivalent sites and orientations. One at.% is one defect for each 100 of the crystal's atoms. PBEsol, RPBE and LAK take the same structure, scaled to their own volume of the crystal. It's the cold, dilute limit, with no phonons, clusters or Kondo effect, and with no spin–orbit coupling unless that is named.", "our tests": "In our r²SCAN tests on about ten symmetric defects in six good metals, a denser mesh or a smearing of 0.04 eV changed the resistivity by at most 2%, and a cell of half the size by at most 4% (or 5% for one very weak scatterer). On 28 impurities' places, about twice as many fresh starts of the same kinds found nothing lower by more than about 0.01 eV, but other kinds of start often did. The functionals' spread is no bound on the error. Where H, B, C, N, O, F, P, S, Cl or Ar stands for a host atom, it was also searched from farther off that site. That found a lower form or pair at about one site in five, as their records say. Other guests had that search only in a few roomy hosts. About 600 of the searched sites also had a wider search in VASP, which led to a still lower form or pair at about 4% of them, so some of the rest probably have one too.", "lab check": "This method passed its lab check on elemental metals. The main method differed from the measured residual resistivities of 67 solutes and vacancies, in 12 elemental metals, by 30% on average, where our limit for passing is 35%. The 6 vacancies were off by a factor of 1.6 on average (5 too high), and the 12 solutes in cobalt by a factor of 1.6 on average (11 too low). The worst was a magnetic solute, too low by a factor of 4.9 in r²SCAN, but within a quarter in three other functionals. The main method differed from 6 less certain values, among them Ru's only two, by a factor of 2.3 on average. We found no measurement for Rh, Ir or a compound.", "host": {"formula": "VSi2", "structure": "C40", "space group": "P6_222 (180)", "a, b and c in r²SCAN, Å": [4.529, 4.529, 6.33]}, "defects": [{"defect": "Ge on the V site", "the added resistivity in the dilute limit, in µΩ·cm per at.%, as a mean over directions": {"r²SCAN": 71.4, "PBEsol": 65.2, "RPBE": 67.8, "LAK": 75.9}, "the methods' range, as % of their mean": 15, "that resistivity along each axis, in r²SCAN": {"a": 88.9, "c": 36.2}, "that resistivity from the small cell, in r²SCAN": {"relaxed": 69.7, "with the host's atoms left on their sites": 60.6}, "the relaxed defect, in r²SCAN": {"nearest atoms' distances from it, Å (and those of their sites in the perfect crystal)": ["1 Si at 2.52 (2.27)", "2 Si at 2.53 (2.42)", "2 Si at 2.59 (2.44)", "2 Si at 2.66 (2.61)", "2 V at 2.85 (2.87)", "2 Si at 2.86 (2.80)", "1 Si at 3.08 (3.02)"], "largest move of a host atom, Å": 0.25, "distance from the site's middle, Å": 0.37, "swelling of the crystal at a fixed number of sites, Å³, from the stress": 8.1, "Bader charge, e": -0.16, "host atoms' median Bader charges, e": {"V": 0.88, "Si": -0.44}}, "search": {"starts": 1}, "doubts": ["Some of these results are doubtful; see the notes after them."], "notes_on_the_results": {"doubts": ["Defects add very much in this crystal, as they do in semimetals. The value is only the slope at vanishing concentration, with the pure, cold crystal's Fermi level. A whole at.% would shift and blur the bands, and may add far less, as it may at room temperature."]}}, {"defect": "Ge on the Si site", "the added resistivity in the dilute limit, in µΩ·cm per at.%, as a mean over directions": {"r²SCAN": 2.41, "PBEsol": 1.97, "RPBE": 1.91, "LAK": 2.31}, "the methods' range, as % of their mean": 23, "that resistivity along each axis, in r²SCAN": {"a": 3.07, "c": 1.08}, "that resistivity from the small cell, in r²SCAN": {"relaxed": 2.25, "with the host's atoms left on their sites": 1.12}, "the relaxed defect, in r²SCAN": {"nearest atoms' distances from it, Å (and those of their sites in the perfect crystal)": ["2 Si at 2.51 (2.47)", "2 V at 2.51 (2.49)", "1 Si at 2.61 (2.57)", "2 V at 2.62 (2.61)", "1 V at 2.65 (2.63)", "2 Si at 2.67 (2.64)", "2 Si at 3.07 (3.06)", "2 Si at 3.13 (3.13)"], "largest move of a host atom, Å": 0.04, "swelling of the crystal at a fixed number of sites, Å³, from the stress": 2.9, "Bader charge, e": -0.52, "host atoms' median Bader charges, e": {"V": 0.88, "Si": -0.44}}, "search": {"starts": 1}, "doubts": ["Some of these results are doubtful; see the notes after them."], "notes_on_the_results": {"doubts": ["Defects add very much in this crystal, as they do in semimetals. The value is only the slope at vanishing concentration, with the pure, cold crystal's Fermi level. A whole at.% would shift and blur the bands, and may add far less, as it may at room temperature."]}}], "where it sits": {"about": "Each place's energy over the lowest one's, in eV, with any host atom that it replaces returned to the crystal. Vibrations are left out, and this doesn't say how much dissolves. The energies depend on the host's chemical potentials, and are given at the two outer bounds, where one of its own point defects costs nothing. A compound that forms a second phase first can stop an eV or more short of either. A functional is left out if those defects lack it, or if in it they would form by themselves. A place that is lowest at both bounds is lowest at any composition, and otherwise these don't settle it.", "at the bound that is rich in V": {"on the V site": {"r²SCAN": 5.63, "PBEsol": 5.4, "RPBE": 5.1}, "on the Si site": {"r²SCAN": 0.0, "PBEsol": 0.0, "RPBE": 0.0}}, "at the bound that is rich in Si": {"on the V site": {"r²SCAN": 0.37, "PBEsol": 0.09, "RPBE": 0.24}, "on the Si site": {"r²SCAN": 0.0, "PBEsol": 0.0, "RPBE": 0.0}}, "halfway between those": {"on the V site": {"r²SCAN": 3.0, "PBEsol": 2.75, "RPBE": 2.67}, "on the Si site": {"r²SCAN": 0.0, "PBEsol": 0.0, "RPBE": 0.0}}}, "series": ["The resistivity of Ge in place of an atom in conductors for wiring (those whose own defects typically add over 60 µΩ·cm per at.%)", "The resistivity of foreign atoms on the V site of VSi2", "The resistivity of foreign atoms on the Si site of VSi2"], "structures, in r²SCAN": {"crystal": {"primitive vectors, Å": [[4.5288, 0.0, 0.0], [-2.2644, 3.9221, 0.0], [0.0, 0.0, 6.3297]], "atoms, Å": ["V -1.1322 1.961 1.0549", "V 1.1322 1.961 5.2747", "V 2.2644 0 3.1648", "Si 2.2644 2.6445 3.1648", "Si -1.158 3.2833 5.2747", "Si 1.158 3.2833 1.0549", "Si 0 1.2775 3.1648", "Si 3.4224 0.6388 5.2747", "Si 1.1064 0.6388 1.0549"], "supercell, in primitive vectors": [[3, 0, 0], [0, 3, 0], [0, 0, 3]]}, "Ge on the V site": {"place in the crystal, Å": [-1.132, 1.961, 1.055], "nearest atoms, from there": ["Ge 0.323 0.186 0", "Si -1.148 0.603 2.177", "Si -0.051 -1.295 -2.177", "Si 1.143 -0.704 2.222", "Si -0.038 1.342 -2.222", "Si -2.313 1.302 -0.029", "Si -0.029 -2.654 0.029", "Si -2.342 -1.352 0", "Si 2.404 -1.36 -0.022", "Si 0.024 2.762 0.022", "Si 2.507 1.447 0", "V 2.247 0.038 -2.092", "V 1.156 1.927 2.092", "V -1.151 -1.969 2.15", "V -2.281 -0.012 -2.15", "Si -1.12 3.207 2.122", "Si 2.217 -2.574 -2.122", "Si -2.247 2.596 -2.117", "Si 1.125 -3.244 2.117", "Si -3.401 -0.697 2.121", "Si -2.305 -2.597 -2.121", "Si 3.419 0.669 2.132", "Si 2.289 2.627 -2.132", "V -3.377 1.938 2.102", "V -0.01 -3.893 -2.102", "Si -0.014 1.318 4.237", "Si 1.135 -0.671 -4.237"]}, "Ge on the Si site": {"place in the crystal, Å": [2.264, 2.645, 3.165], "nearest atoms, from there": ["Ge 0 -0.012 0", "Si -1.127 0.653 -2.141", "Si 1.127 0.653 2.141", "V -1.145 -0.689 2.128", "V 1.145 -0.689 -2.128", "Si 0 2.593 0", "V -2.279 1.288 -0.002", "V 2.279 1.288 0.002", "V 0 -2.663 0", "Si -2.289 -1.387 0.005", "Si 2.289 -1.387 -0.005", "Si -1.107 1.919 2.11", "Si 1.107 1.919 -2.11", "Si 1.16 -2.008 2.111", "Si -1.16 -2.008 -2.111", "V -1.135 3.239 -2.113", "V 1.135 3.239 2.113", "V -3.397 -0.682 -2.111", "V 3.397 -0.682 2.111", "Si -3.424 0.639 2.11", "Si 3.424 0.639 -2.11", "Si -1.161 -3.284 2.113", "Si 1.161 -3.284 -2.113", "Si -1.106 0.641 4.223", "Si 1.106 0.641 -4.223", "V -1.132 -0.685 -4.224", "V 1.132 -0.685 4.224"]}}, "run_times": ["r²SCAN relaxation of the perfect crystal in our DFT code (9 atoms): 11 s on 8 vCPUs (AMD EPYC).", "r²SCAN relaxations from several starts, without symmetry, in our DFT code, 2 runs (72 atoms): 311 to 759 s each on 16 vCPUs (AMD EPYC, AMD EPYC 9755).", "r²SCAN search for lower electronic states in our DFT code, 2 runs (72 atoms): 298 to 723 s each on 16 vCPUs (AMD EPYC, AMD EPYC 9755).", "PBEsol stresses of the perfect crystal, for its volume, in our DFT code (9 atoms): 23 s on 8 vCPUs (AMD EPYC).", "PBEsol search for lower electronic states in our DFT code, 2 runs (72 atoms): 148 to 283 s each on 16 vCPUs (AMD EPYC, Intel Xeon Platinum 8488C).", "RPBE stresses of the perfect crystal, for its volume, in our DFT code (9 atoms): 23 s on 8 vCPUs (AMD EPYC).", "RPBE search for lower electronic states in our DFT code, 2 runs (72 atoms): 218 to 489 s each on 16 vCPUs (Intel Xeon).", "r²SCAN relaxation in our DFT code, 2 runs (243 atoms): 652 to 674 s each on 16 vCPUs (Intel Xeon 6975P-C).", "r²SCAN residual resistivity in our DFT code, in which at least one calculation stopped for want of memory, 2 runs: 119 to 339 s each on 16 vCPUs (AMD EPYC, Intel Xeon).", "r²SCAN residual resistivity in our DFT code, 2 runs (243 atoms): 39 to 55 s each on one H100.", "PBEsol residual resistivity in our DFT code, in which at least one calculation stopped for want of memory, 2 runs: 105 to 288 s each on 16 vCPUs (Intel Xeon).", "PBEsol residual resistivity in our DFT code, 2 runs (243 atoms): 40 to 43 s each on one H100.", "RPBE residual resistivity in our DFT code, in which at least one calculation stopped for want of memory, 2 runs: 73 to 125 s each on 16 vCPUs (AMD EPYC, Intel Xeon 6975P-C).", "RPBE residual resistivity in our DFT code, 2 runs (243 atoms): 40 to 43 s each on one H100.", "LAK stresses of the perfect crystal, for its volume, in our DFT code (9 atoms): 27 s on 8 vCPUs (AMD EPYC).", "LAK residual resistivity in our DFT code, in which at least one calculation stopped for want of memory, 2 runs: 88 to 140 s each on 16 vCPUs (AMD EPYC 9R45, Intel Xeon 6975P-C).", "LAK residual resistivity in our DFT code, 2 runs (243 atoms): 56 to 74 s each on one H100.", "r²SCAN residual resistivity in our DFT code, 4 runs (72 atoms): 170 to 561 s each on 16 vCPUs (AMD EPYC, Intel Xeon, Intel Xeon 6975P-C).", "r²SCAN single point on the perfect supercell in our DFT code, 2 runs (72 to 243 atoms): 14 to 76 s each on 16 vCPUs (AMD EPYC).", "PBEsol single point on the perfect supercell in our DFT code (243 atoms): 58 s on 16 vCPUs (AMD EPYC).", "RPBE single point on the perfect supercell in our DFT code (243 atoms): 62 s on 16 vCPUs (AMD EPYC).", "r²SCAN stresses of the perfect crystal, for its volume, in our DFT code (9 atoms): 35 s on 8 vCPUs (AMD EPYC)."]}